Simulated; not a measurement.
{"formula": "RbNa3(NO3)4", "space_group": "R32", "property": "effective masses", "method": {"name": "r²SCAN without spin–orbit coupling or phonons, as the bare bands' conductivity masses, averaged over each edge's carriers at 300 K", "program": "The DFT code and BoltzTraP2 26.3.1", "known_error": "We have no test on bands as narrow as its holes', whose masses depend strongly on the functional, and whose real carriers often hop as small polarons, while in our tests the electrons' masses of 12 semiconductors were 8% off HSE06's."}, "notes": ["A carrier's mass is the harmonic mean over directions.", "The distance to the next band is the least at one k-point, among the states within 0.1 eV of the edge.", "A density-of-states mass gives the effective density of states at 300 K, and can lie under the conductivity mass where a band isn't parabolic.", "Values are capped at 50 mₑ. A heavier mass is only rough, and the interpolation's noise can make it far too light.", "Coordinates of k are in the reciprocal axes of the conventional cell.", "The remaining notes are on the crystal's structure and ground state.", "The gap in r²SCAN is typically 20 to 30% too narrow, by our tests."], "structure": {"cell": {"a": 10.445, "c": 8.825}, "sites": [["Rb", "3a", 0, 0, 0], ["Na", "9d", 0.5369, 0, 0], ["N", "3b", 0, 0, 0.5], ["N", "9e", 0.4632, 0, 0.5], ["O", "9e", 0.5839, 0, 0.5], ["O", "9e", 0.88, 0, 0.5], ["O", "18f", 0.0125, 0.2166, 0.8062]], "relaxed_in": "r²SCAN", "starting_structure": "a calculated one from the Alexandria database"}, "values": {"electron_mass_mₑ": 2.6, "electron_masses_by_direction_mₑ": {"in the ab plane": 2.1, "along c": 5.4}, "electron_density_of_states_mass_mₑ": 2.8, "effective_density_of_conduction_states_at_300_K_per_cm3": 1.2e+20, "conduction_bottom_at": "zone-boundary point k = (0, 1, 0.5)", "distance_to_the_next_conduction_band_eV": 0.34, "hole_mass_mₑ": "over 50", "hole_masses_by_direction_mₑ": {"in the ab plane": "over 50", "along c": "over 50"}, "hole_density_of_states_mass_mₑ": 29, "effective_density_of_valence_states_at_300_K_per_cm3": 3.9e+21, "valence_top_at": "Γ", "distance_to_the_next_valence_band_eV": 0.29}, "ground_state": {"method": "r²SCAN", "program": "dft", "energy_above_hull_meV_per_atom": 22, "magnetic_order": "none"}, "notes_on_the_results": {"notes": ["The valence band comes within 0.02 eV of its top at the zone-boundary point k = (0, 1, 0.5) too.", "Holes, whose edge lies at Γ: 130 mₑ in the ab plane and 12000 along c, with a harmonic mean of 190. Their band comes within 0.02 eV of that edge at the zone-boundary point k = (0, 1, 0.5), where the gap counts as direct. Their density-of-states mass, with all bands and valleys, is 29.0 mₑ. At the edge's own wavevector, the next band lies 0.31 eV lower. Among the states within 0.1 eV of the edge, that vertical distance falls to about 0.29 eV."]}, "run_times": {"this_property": ["r²SCAN single point with band energies, 2 runs (20 atoms, 54 k-points): 11 s (bands at 5 k-points) and 16 s (bands at 29 k-points) on 4 vCPUs (Intel Xeon).", "r²SCAN single point with band energies, 3 runs (20 atoms, 54 k-points): from 19 s (bands at 127 k-points) to 41 s (bands at 320 k-points) on 16 vCPUs (Intel Xeon), summing to 97 s.", "BoltzTraP2, band interpolation and Boltzmann transport (20 atoms, 6 bands, 125 irreducible k-points): 7 s on 4 vCPUs (Intel Xeon).", "Together these used 28 vCPU-minutes."]}}